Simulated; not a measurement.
{"formula": "ScCuBeP2", "space_group": "P3m1", "property": "Bader charges", "method": {"name": "r²SCAN, with Bader's analysis of the density", "program": "our DFT code", "known_error": "In our tests on over 100 crystals, our DFT code's and VASP's mean charges of an element differed by 0.01 e in the median, and by about 0.3 e at most, in perchlorates, where our DFT code's match a calculation with all the electrons."}, "notes": ["Sites are numbered by element in the order of the structure's list, and are given only where an element's atoms differ by 0.05 e or more.", "A Bader charge is not an oxidation state: in a salt it's usually smaller, and in an alloy it also counts how the atoms share the space.", "Our own script averages the atoms' charges, and gives any maximum of the density on a bond between two like atoms of a non-metal or metalloid to those atoms.", "Electrons between the atoms, as in an electride, count as an atom's unless the density has a maximum there."], "caution": "The crystal's structure or ground state is in some doubt; see the notes after the results.", "values": {"mean_charges_e": {"Sc": 1.68, "Cu": 0.22, "Be": 1.61, "P": -1.76}, "charges_of_unlike_sites_e": {"P1": -2.03, "P2": -1.48}, "mean_basin_volumes_Å3": {"Sc": 10.5, "Cu": 12.5, "Be": 2.4, "P": 24.6}}, "structure": {"cell": {"a": 3.739, "c": 6.166}, "sites": [["Sc", "1a", 0, 0, 0], ["Cu", "1b", "1/3", "2/3", 0.3586], ["Be", "1c", "2/3", "1/3", 0.6105], ["P", "1b", "1/3", "2/3", 0.7313], ["P", "1c", "2/3", "1/3", 0.2424]], "relaxed_in": "r²SCAN", "starting_structure": "a calculated one from the Open Quantum Materials Database"}, "ground_state": {"method": "r²SCAN", "program": "our DFT code", "energy_above_hull_meV_per_atom": 0, "magnetic_order": "none"}, "notes_on_the_results": {"notes": ["The remaining notes are on the crystal's structure and ground state.", "The ground state's bands, in r²SCAN, touch or overlap only slightly, and that functional can close a real gap."]}, "run_times": {"this_property": ["Our DFT code, r²SCAN single point with Bader charges (5 atoms, 1,352 k-points): 27 s on 4 vCPUs (Intel Xeon)."]}}